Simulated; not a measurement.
{"formula": "Sc5Sn2", "space_group": "C2/c", "property": "magnetic ordering temperature, exchange couplings and magnons", "method": {"name": "r²SCAN linear response, with a classical Monte Carlo", "program": "The DFT code and UppASD 6.0.2"}, "notes": ["The spins are turned slightly, with all the electrons free to relax, and the energy is mapped on E = −Σ J e·e over pairs of unit vectors, so a positive J favours parallel spins.", "The response is on a k-mesh of 288 points, with 152 empty bands and a smearing of 0.1 eV.", "The model leaves out anisotropy, which can hold a collinear order against a small gain.", "The Curie–Weiss temperature is much rougher than an ordering temperature, and can have the wrong sign where couplings compete.", "A coupling's neighbours are the number of such pairs that an atom of its first site has, on average.", "An element's sites are numbered as they come in the structure.", "The values leave out spin–orbit coupling."], "caution": "Some of these results are doubtful; see the notes after them.", "values": {"curie_temperature_K": null, "mean_field_temperature_K": null, "curie_weiss_temperature_K": 176, "model_keeps_the_order": false, "magnon_bandwidth_meV": null, "mean_spins_with_what_they_induce_μB": {"Sc3": 0.98}, "chief_couplings": [{"pair": "Sc3–Sc3", "distance_Å": 3.12, "neighbours": 2, "J_meV": 12.6}, {"pair": "Sc3–Sc3", "distance_Å": 3.27, "neighbours": 1, "J_meV": 7.0}, {"pair": "Sc3–Sc3", "distance_Å": 4.4, "neighbours": 2, "J_meV": 8.7}, {"pair": "Sc3–Sc3", "distance_Å": 5.32, "neighbours": 1, "J_meV": 8.1}, {"pair": "Sc3–Sc3", "distance_Å": 5.44, "neighbours": 2, "J_meV": -2.6}, {"pair": "Sc3–Sc3", "distance_Å": 5.46, "neighbours": 1, "J_meV": 3.1}, {"pair": "Sc3–Sc3", "distance_Å": 6.37, "neighbours": 1, "J_meV": -3.3}, {"pair": "Sc3–Sc3", "distance_Å": 6.88, "neighbours": 1, "J_meV": -3.6}]}, "structure": {"cell": {"a": 14.782, "b": 5.438, "c": 8.172, "beta": 96.24}, "sites": [["Sc", "4e", 0, 0.2359, 0.25], ["Sc", "8f", 0.1296, 0.1888, 0.9563], ["Sc", "8f", 0.2164, 0.351, 0.3147], ["Sn", "8f", 0.088, 0.3062, 0.5979]], "relaxed_in": "r²SCAN", "starting_structure": "a calculated one from the Alexandria database"}, "ground_state": {"method": "r²SCAN", "program": "dft", "energy_above_hull_meV_per_atom": 121, "magnetic_order": "ferromagnetic", "kind_of_order_is_decided_in_this_method": false}, "notes_on_the_results": {"notes": ["In this calculation it is a metal. The moments on Sc1 (0.14 μB) and Sc2 (0.22 μB) count as induced, and not as spins.", "All of one atom's couplings add up to: Sc3 +45.4 meV. The model fades them out between 7 and 14 Å, and each sum is of the faded ones, though the chief couplings are given whole.", "Cooled in UppASD, the model ends in a spiral with a period of about 12 Å, 2.4 meV per spin below this order. That gain is 9.6% of the cooled state's energy. In that state the Sc3–Sc3 pairs at 3.12 Å that are parallel in this order have a mean cosine of +0.59, and the Sc3–Sc3 pairs at 5.44 Å that are parallel in this order have a mean cosine of −0.31.", "In a classical Monte Carlo (UppASD) the cooled state orders at 95 K, against 193 K in mean field. Since that state isn't the collinear order that was calculated, neither of its temperatures is given as a value. Couplings from small turns may not hold so far from the calculated order, so they suggest only that turning some spins would lower it. Moments this small change their size as they turn, which the model leaves out, so the temperatures may be wrong by a factor of two or more.", "The remaining notes are on the crystal's structure and ground state.", "The magnetic order is undecided, since the lowest states are too close to rank with confidence. DFT often gives a metal weak moments that the real one lacks, so this one's may not be real."]}, "run_times": {"this_property": ["r²SCAN single point (14 atoms, 50 k-points, spin-polarised, light settings): 26 s on 4 vCPUs (Intel Xeon).", "r²SCAN single point with exchange couplings (14 atoms, 288 k-points, spin-polarised): 84 min on 16 vCPUs (Intel Xeon).", "UppASD, classical Heisenberg Monte Carlo temperature scan with the model's ground state (4 spins and 270 couplings per cell, supercells of some thousands of spins): 42 s on 16 vCPUs (Intel Xeon).", "Together these used 22 vCPU-hours."]}}